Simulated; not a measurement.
{"formula": "Co2VS3", "space_group": "P2_1/m", "property": "band gap and magnetic moments under pressure", "method": {"name": "r²SCAN+rVV10, from cells of slightly less and more volume with the shape and atoms relaxed, at 0 K", "program": "dft", "known_error": "In our tests of r²SCAN on nine mostly stiff crystals without moments, the gap's dE/d ln V was on average 1.0 eV from the measured one and its dE/dP 7 meV per GPa, though a soft crystal's error per GPa can be many times that, and those tests say nothing of a magnet's slopes."}, "notes": ["Its molecules, chains or layers are only weakly bound to one another, so the modulus, and any slope per GPa, is rough.", "The remaining notes are on the crystal's structure and ground state.", "r²SCAN's large moments can open a gap in a chalcogenide or pnictide of Fe, Co or Ni that is really a metal, as FeSe is, though a real gap may also be over twice as wide.", "r²SCAN+rVV10 can choose the wrong magnetic order, or give one to a crystal that really has none.", "r²SCAN puts the magnetic metals Cr, Fe and Co too low in energy beside many of their compounds, so this crystal's energy above the hull may be too high."], "caution": "The crystal's structure or ground state is in some doubt; see the notes after the results.", "values": {"gap_slope_with_pressure_meV_per_GPa": -53.0, "gap_slope_with_log_volume_eV": 1.59, "least_direct_gap_slope_with_log_volume_eV": 1.57, "log_moment_slope_with_log_volume": 0.55, "hydrostatic_bulk_modulus_GPa": 30.1}, "structure": {"cell": {"a": 6.545, "b": 3.435, "c": 9.134, "beta": 98.65}, "sites": [["Co", "2e", 0.0592, 0.25, 0.426], ["Co", "2e", 0.6285, 0.25, 0.0797], ["V", "2e", 0.2189, 0.25, 0.705], ["S", "2e", 0.5462, 0.25, 0.8327], ["S", "2e", 0.7261, 0.25, 0.4829], ["S", "2e", 0.9571, 0.25, 0.1797]], "relaxed_in": "r²SCAN+rVV10", "starting_structure": "a guess, made by putting other elements into a known structure and scaling its cell"}, "ground_state": {"method": "r²SCAN+rVV10", "program": "dft", "energy_above_hull_meV_per_atom": 139, "band_gap_eV": 0.25, "magnetic_order": "antiferromagnetic"}, "notes_on_the_results": {"notes": ["With 1% less and more volume (steps of 0.01 in ln V), and the shape and atoms relaxed, in the same magnetic order, the pressure changes by +0.32 and −0.28 GPa, which is a bulk modulus of 30.1 GPa. Each 1% of volume changes a by 0.57%, b by 0.14% and c by 0.39%, and the angles too.", "The r²SCAN+rVV10 gap changes by −17 meV when squeezed and by +15 meV when stretched, so dE/d ln V is 1.59 eV and dE/dP is −53.0 meV per GPa.", "The least direct gap changes by −16 meV when squeezed and by +15 meV when stretched, so its dE/d ln V is 1.57 eV and its dE/dP is −52.1 meV per GPa.", "The integral of the spin density's size, which is 0.97 μB per atom, changes by −0.57% when squeezed and by +0.54% when stretched, so d ln m/d ln V is 0.55.", "The remaining notes are on the crystal's structure and ground state.", "Against the structure on which the magnetic orders were first compared, the lowest one's relaxation strains the crystal by up to 1.5% and shifts atoms by up to 0.08 Å."]}, "run_times": {"this_property": ["r²SCAN+rVV10 relaxation in a fixed cell, 7 runs (24 atoms, 96 k-points, spin-polarised): from 25 s (1 step) to 80 s (5 steps) on 16 vCPUs (Intel Xeon), summing to 6.1 min.", "r²SCAN+rVV10 single point with band energies, 2 runs (24 atoms, 96 k-points, bands at 124 k-points, spin-polarised): 74 to 98 s each on 16 vCPUs (Intel Xeon).", "Together these used 2.4 vCPU-hours."]}}